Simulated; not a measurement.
{"formula": "KNa2AgBr4", "space_group": "Cmcm", "property": "relaxed structure and formation energy", "method": {"name": "r²SCAN+rVV10", "program": "dft"}, "notes": ["A learned potential took the relaxation's first steps, and DFT finished it. No distortion of lower symmetry was looked for, except any that an order of spins or orbitals brings, so the crystal may be unstable against one.", "The hull is built from a list of measured and predicted phases of these elements, in the same method. Most of those were relaxed by a learned potential and then loosely by DFT, which in a few left the potential's cell as it was.", "In our tests the cohesive energies of 22 transition metals missed by 0.4 eV per atom on average, and a compound carries its elements' errors in proportion.", "A label such as Br1 counts that element's sites, in the structure's order.", "The formation energy is relative to bcc K, bcc Na, fcc Ag and solid Br₂.", "Our list of phases has no other structure of this formula, so none was compared.", "r²SCAN+rVV10 puts Cu's and Ag's filled d levels too high, so such a compound's gap is typically 1 to 2 eV too narrow, and can close."], "structure": {"cell": {"a": 4.307, "b": 14.405, "c": 14.69}, "sites": [["K", "4c", 0, 0.132, 0.25], ["Na", "8f", 0, 0.3754, 0.0536], ["Ag", "4c", 0, 0.8564, 0.25], ["Br", "4a", 0, 0, 0], ["Br", "4c", 0, 0.464, 0.25], ["Br", "8f", 0, 0.263, 0.6119]], "relaxed_in": "r²SCAN+rVV10", "before_relaxation": {"source": "a calculated one from the Alexandria database", "space_group": "Cmcm", "cell": {"a": 4.366, "b": 14.789, "c": 15.276}, "sites": [["K", "4c", 0, 0.1326, 0.25], ["Na", "8f", 0, 0.3756, 0.0508], ["Ag", "4c", 0, 0.855, 0.25], ["Br", "4a", 0, 0, 0], ["Br", "4c", 0, 0.4617, 0.25], ["Br", "8f", 0, 0.2603, 0.6131]]}}, "values": {"formation_energy_eV_per_atom": -1.467, "energy_above_hull_meV_per_atom": 37, "cohesive_energy_eV_per_atom": 3.0, "band_gap_eV": 3.39, "gap_is_direct": true, "least_direct_gap_eV": 3.39, "density_g_per_cm3": 3.74, "volume_Å3_per_atom": 28.48, "magnetic_order": "none", "dimensions_of_bonding": 3, "is_polar": false, "nearest_neighbours_Å": {"Ag–Br": 2.65, "Na–Br": 2.91, "K–Br": 3.24}, "neighbours": {"K": "6 Br (2 at 3.24 and 4 at 3.32 Å) [KBr₆ trigonal prism]", "Na": "6 Br at 2.91 to 3.15 Å [NaBr₆ octahedron, angles 83 to 97°]", "Ag": "4 Br (2 at 2.65 and 2 at 2.66 Å) [AgBr₄ tetrahedron, angles 99 to 112°]", "Br1": "4 Na at 2.91 Å", "Br2": "2 Ag at 2.65 Å (108° apart), 2 Na at 3.15 Å and 2 K at 3.24 Å", "Br3": "1 Ag at 2.66 Å, 3 Na (1 at 2.92 and 2 at 3.06 Å) and 2 K at 3.32 Å"}, "shortest_distances_of_other_pairs_Å": {"Na–Ag": 3.61, "K–Ag": 3.88, "Na–Na": 3.92}, "lowest_mixture_of_other_formulas": [{"formula": "NaBr", "space_group": "Fm-3m", "share_of_atoms": 0.5, "formation_energy_eV_per_atom": -1.8, "structure_is_from": "the Materials Project"}, {"formula": "AgBr", "space_group": "Fm-3m", "share_of_atoms": 0.25, "formation_energy_eV_per_atom": -0.436, "structure_is_from": "the Materials Project"}, {"formula": "KBr", "space_group": "Fm-3m", "share_of_atoms": 0.25, "formation_energy_eV_per_atom": -1.979, "structure_is_from": "the Materials Project"}], "energy_above_that_mixture_meV_per_atom": 37}, "notes_on_the_results": {"notes": ["Through its 6 Br, Na shares edges with 5 Na and 2 Ag, and corners with 3 Na (Na–Br–Na 132 to 180°) and 1 Ag. Through its 4 Br, Ag shares edges with 4 Na, and corners with 2 Na and 2 Ag (Ag–Br–Ag 108°). That count leaves out K.", "No moments survive from a start with parallel spins.", "The band gap is direct, at Γ."], "on_the_method": {"known_error": "On compounds with a large volume per atom in our tests, it missed measured formation enthalpies by 0.06 eV per atom and volumes by 1.7% on average. Its competing phases and elements may have used any of our builds. Put on one zero, their energies agreed within 0.13 meV per atom in nine of ten, but about one magnetic run in fifty ended in another state."}}, "run_times": {"relaxation_and_ground_state": ["The learned potential PET-MAD, first guess at the structure, which DFT may not use (16 atoms): 19 s on 4 vCPUs (AMD EPYC).", "r²SCAN+rVV10 single point (16 atoms, 24 k-points, spin-polarised): 19 s on 4 vCPUs (AMD EPYC).", "r²SCAN+rVV10 single point (16 atoms, 96 k-points): 11 s on 16 vCPUs (Intel Xeon).", "r²SCAN+rVV10 relaxation (16 atoms, 24 k-points, 5 steps): 19 s on 16 vCPUs (Intel Xeon).", "r²SCAN+rVV10 single point with band energies (16 atoms, 24 k-points, bands at 60 k-points): 19 s on 16 vCPUs (Intel Xeon).", "r²SCAN+rVV10 single point with band energies (16 atoms, 24 k-points, bands at 5 k-points): 8 s on 4 vCPUs (AMD EPYC).", "Together these used 16 vCPU-minutes."]}}